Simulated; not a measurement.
{"fragment": "MoO2Cl2", "formula": "MoO2Cl2", "covered_by": "O*, 15 in the cell, or 12.1 a nm²", "face": "tetragonal MoSi₂(112)", "about": "Part of a network of reactions for the thermal atomic layer deposition of MoSi2 on itself. The slab was cut from the crystal at rev-vdW-DF2's lattice (a = 3.215, c = 7.867 Å), and is 8.3 Å thick, with its lowest 57% of atoms held and Si outermost. In rev-vdW-DF2 it had the lowest surface energy of 19 endings of 9 low-index faces that aren't polar, each in its smallest cell, at chemical potentials midway between those of the film's equilibria with its two neighbouring solids. In rev-vdW-DF2's tests of this slab with Cl, CO and an adatom, a finer k-mesh than the energies' moved an energy of adsorption by up to 0.02 eV (1.8%), a wider cell (where the site was the same) by 0.03 eV (2.3%), and more held layers by 0.09 eV (7.4%), where the percentages are of those energies' mean size. Its outer atoms shift off their symmetric places, in patterns that lie within 0.02 eV a cell of one another. The film is taken to be this form of the crystal, though it may grow in another, or be amorphous.", "method": "Plane-wave PAW DFT in our DFT code. rev-vdW-DF2 made the structures and vibrations, from starts that learned potentials proposed, and r²SCAN+rVV10, optB88-vdW and RPBE are single points on those structures. optB88-vdW is close kin to rev-vdW-DF2, so their agreement shows little. RPBE has no dispersion, so it binds large fragments too weakly, to the slab and to each other. A star marks what is adsorbed. Energies are electronic, with no zero-point energy unless they say so. PET-MAD ran with D3 dispersion. The slab is Mo24Si60, with its lowest 48 atoms held, in a cell of 1.24 nm² by 27.5 Å, with a dipole correction. Its k-mesh is 2×2 shifted for structures and 3×3 for energies, which are extrapolated from a Gaussian smearing of 0.2 eV. Each energy had a search for lower electronic states. rev-vdW-DF2's also tested for a magnet, and the other methods have spin only where it found one. In a bond or a structure the slab's atoms are marked (s) and the layer's (l), and z is from the slab's highest atom under the layer alone. Atoms count as bonded within 1.22 times the sum of their covalent radii plus 0.1 Å, and hollows of different stacking aren't told apart. Wavenumbers are with the slab held still, so by the reduced mass the stretch of a bond to one of its atoms is too low, by up to about half where that atom is much the lighter. The layer is held still too, so the stretch of a heavy atom's bond to one of its light atoms can be several times too low. The layer's copies are spectators, and whatever the equation names is added to them. Every structure has that same count, which stay whole on the slab but are arranged anew, and its energy is taken against the layer alone, as its own search arranged it, which needn't be the lowest way. What is added can squeeze the spectators into the rest of a small cell, which can cost more than on a wide face at this coverage. Only a metal atom that is added, bare or in a complex, may bond to spectators, and not if one of its ligands is their like. Any other bond to one counts as another species, and so as another step. Whether such a layer would form, or last at a process's temperature, isn't tested here.", "the_layer_alone_in_rev-vdW-DF2": {"copies_by_their_bonds": {"O to 2 Si": 9, "O to 1 Mo and 2 Si": 6}, "it_rebuilds_the_face": "It moves atoms of the slab by up to about 1.5 Å."}, "known_errors": ["Against 9 binding energies of H, O and small molecules on Ru, Rh and Ir, derived from measurements, the mean absolute error was 0.33 eV (29% of the mean size) in rev-vdW-DF2, 0.49 (43%) in r²SCAN+rVV10, 0.33 (29%) in optB88-vdW and 0.29 (25%) in RPBE. In rev-vdW-DF2, all of them were too strong. RPBE's error is mostly that of NH₃ and two alkanes, which it binds too weakly or not at all. In rev-vdW-DF2, 7 differences between them of over 0.2 eV (0.61 on average) were 25% off, and 100% had the right sign. So rev-vdW-DF2 missed our pass mark (0.2 eV and 25%, with differences under 50% off and 85% right in sign). Trends between faces are barely tested. No measured case had a halogen, a precursor or a large ligand, or was on Mo or a compound.", "In all 26 whole reactions that were checked against tabulated enthalpies (of metal halides, carbonyls and RuO₄), all four methods put the way from the gaseous precursor to the film too far uphill, by a mean 1.6 to 1.9 eV a molecule (47% to 57% of the mean size). Their spread doesn't show this error, and how it's shared among the steps is unknown.", "That check is of clean faces. Among spectators only two values were checked, water's binding among O on Ru and CO's barrier to burning among O on Rh (with 0.44 of a layer, against the measured 0.5), and the mean absolute error was 0.18 eV (20% of the mean size) in rev-vdW-DF2, 0.33 (37%) in r²SCAN+rVV10, 0.18 (21%) in optB88-vdW and 0.27 (30%) in RPBE. These are too few for a pass.", "A lower arrangement may exist. A fragment that is no step's reactant has seldom had such a start.", "Of 161 random states and tops on covered faces, a search twice as long from another seed found one lower by over 0.1 eV for 29 (18%), by 1.12 eV at most, and only a higher one for 25. It found one for 1 of the 2 that had none.", "In 14 random cases with no spin in the narrower cells, VASP's r²SCAN+rVV10 gave the saddles' heights over their two ends within 0.008 eV of this program's on average (1.0% of their mean size), and 0.04 eV at worst."], "search": "The learned potential PET-MAD relaxed 56 starts, and then 48 changes to the lowest. The starts brought the free molecule down onto the layer or into a hole in it, or took its poses from the clean face, so a lower form may lie behind a barrier. Some were set aside, as it bonded to a spectator (15 starts); one of the slab's atoms left its site (7 starts); it broke up (3 starts); two spectators came within bonding distance (1 start). Another learned potential relaxed the lowest again. DFT relaxed 6 of the proposed structures.", "reaction": "MoO2Cl2(g) → MoO2Cl2*", "its_energy_eV": {"covered": {"rev-vdW-DF2": -1.37, "r²SCAN+rVV10": -1.6, "optB88-vdW": -1.59, "RPBE": -0.4, "range": "1.20 eV, 97% of their mean size (0.23 eV without RPBE)", "signs": "agree"}, "clean": {"rev-vdW-DF2": -2.96, "r²SCAN+rVV10": -3.25, "optB88-vdW": -3.02, "RPBE": -1.4}}, "rise_from_the_clean_face_eV": {"rev-vdW-DF2": 1.59, "r²SCAN+rVV10": 1.65, "optB88-vdW": 1.43, "RPBE": 1.0, "range": "0.65 eV, 46% of their mean size (0.22 eV without RPBE)", "signs": "agree"}, "in_rev-vdW-DF2": {"bonded": "Mo to 1 Si; O to 1 Si", "bonded_on_the_clean_face": "Mo to 1 Mo and 3 Si; O to 1 Si (×2)", "bonds_to_the_slab_Å": {"Mo1–Si(s)": [3.12], "O5–Si(s)": [1.74]}, "own_bonds_Å": {"Mo1–Cl2": 2.25, "Mo1–Cl3": 2.24, "Mo1–O4": 1.67, "Mo1–O5": 1.83}, "bader_charge_e": -0.42, "bader_charges_e": {"Mo1": 2.25, "Cl2": -0.41, "Cl3": -0.4, "O4": -0.68, "O5": -1.19}, "work_function_eV": {"the_layer_alone": 5.82, "with_it": 5.61}, "moment_of_the_cell_μB": 0.47, "to_the_nearest_spectators_Å": ["O5–O(l) 2.63", "Mo1–O(l) 2.88", "O5–O(l) 3.10"], "structure_Å": "Mo1 0.00 0.00 3.17; Cl2 1.73 -1.32 2.60; Cl3 -1.65 -1.30 3.95; O4 0.53 0.90 4.48; O5 -0.47 1.12 1.80; Si(s) -1.16 0.52 0.32; O(l) -2.79 0.74 0.63; O(l) -1.04 -1.11 0.73; O(l) -0.39 3.49 -0.20"}, "notes": ["MoO2Cl2* is bound differently on the clean face (Mo to 1 Mo and 3 Si; O to 1 Si (×2)), so the two faces' values are of unlike states."], "doubts": ["Some of these results are doubtful; see the notes after them."], "notes_on_the_results": {"doubts": ["MoO2Cl2*, with the layer, moves an atom of the slab by about 1.44 Å, so it doesn't simply lie on the face as that was cut.", "In rev-vdW-DF2 1 of 6 starts of MoO2Cl2* didn't stay as they were. The lowest of those bonded to a spectator, or changed or pushed off one, 0.29 eV below the given state, which may be short-lived.", "On PET-MAD 10 of 56 starts of MoO2Cl2* broke up, so it may split where it reaches the slab, as most of those starts put it in a ready hole in the layer. Its state is only the lowest that stayed whole.", "In rev-vdW-DF2 1 of 5 starts of MoO2Cl2* on the clean face didn't stay as they were. The lowest of those became MoOCl2* + O*, 0.07 eV below the given state, which may be short-lived."]}, "run_times": ["a search for a fragment's layers with the learned potential PET-MAD (105 atoms): 2,355 s on 16 vCPUs (AMD EPYC).", "anneals by molecular dynamics, and relaxations with a learned potential, and not DFT (99 atoms): 109 s on one shared H100.", "relaxations with a learned potential, and not DFT, 2 runs (99 to 104 atoms): 1 to 3 s each on one shared H100.", "rev-vdW-DF2 relaxation of a slab in our DFT code, 11 runs (99 to 104 atoms): 56 to 1,059 s each on 16 vCPUs (AMD EPYC, Intel Xeon).", "rev-vdW-DF2 single point on a slab in our DFT code, with a search for lower electronic states, 3 runs (99 atoms): 34 to 382 s each on 16 vCPUs (AMD EPYC).", "a search for a fragment's poses with the learned potential PET-MAD (89 atoms): 1,492 s on 16 vCPUs (AMD EPYC).", "a search for a fragment's poses among spectators with the learned potential PET-MAD (104 atoms): 694 s on 16 vCPUs (Intel Xeon).", "r²SCAN+rVV10 single point on a slab in our DFT code, with a search for lower electronic states (99 atoms): 184 s on 16 vCPUs (AMD EPYC).", "optB88-vdW single point on a slab in our DFT code, with a search for lower electronic states (99 atoms): 73 s on 16 vCPUs (AMD EPYC).", "RPBE single point on a slab in our DFT code, with a search for lower electronic states (99 atoms): 50 s on 16 vCPUs (AMD EPYC).", "rev-vdW-DF2 single point on a slab in our DFT code, with a search for lower electronic states (104 atoms): 241 s on 32 vCPUs (Intel Xeon).", "rev-vdW-DF2 force constants of an adsorbate by finite differences in our DFT code (104 atoms): 918 s on 16 vCPUs (AMD EPYC).", "r²SCAN+rVV10 single point on a slab in our DFT code, with a search for lower electronic states (104 atoms): 860 s on 32 vCPUs (Intel Xeon).", "optB88-vdW single point on a slab in our DFT code, with a search for lower electronic states (104 atoms): 225 s on 32 vCPUs (Intel Xeon).", "RPBE single point on a slab in our DFT code, with a search for lower electronic states (104 atoms): 135 s on 32 vCPUs (AMD EPYC)."]}